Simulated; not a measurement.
{"formula": "CdIr2O6", "space_group": "P-31m", "property": "band gap", "method": {"name": "HSE06, without phonons or spin–orbit coupling", "program": "The DFT code (and the DFT code for the ground state's spin–orbit coupling)", "known_error": "In our one test on a magnet of a 4d or 5d metal HSE06's gap was about 2 eV wider than the measured one, and in 44 magnetic insulators of 3d metals it missed by 0.7 eV on average."}, "notes": ["Whether the gap is direct is judged in the zone of the magnetic cell, which is twice as large as the crystal's primitive cell and folds its bands.", "HSE06 with spin–orbit coupling isn't set up here for magnets.", "Spin–orbit coupling, which is left out, may change this gap.", "An atomic sphere holds only a third to three quarters of a 4d or 5d ion's spin.", "The remaining notes are on the crystal's structure and ground state.", "The ground state's two gaps alone don't show whether spin–orbit coupling has inverted the bands.", "The magnetic orders were compared without spin–orbit coupling, which is strong on Ir, and can change which is lowest.", "r²SCAN can choose the wrong magnetic order, or give one to a crystal that really has none."], "caution": "Some of these results are doubtful; see the notes after them.", "structure": {"cell": {"a": 5.213, "c": 4.7}, "sites": [["Cd", "1a", 0, 0, 0], ["Ir", "2d", "1/3", "2/3", 0.5], ["O", "6k", 0.3653, 0, 0.2788]], "relaxed_in": "r²SCAN", "starting_structure": "a calculated one, made by putting other elements into a structure from the Materials Project or the Crystallography Open Database and relaxing it with the learned potential PET-OMat"}, "values": {"band_gap_eV": 1.29, "gap_type": "indirect", "least_direct_gap_eV": 1.35, "band_gap_with_spin_orbit_eV": null, "sizes_of_the_largest_moments_within_atomic_spheres_μB": {"Ir": 0.81, "O": 0.26}}, "ground_state": {"method": "r²SCAN", "program": "The DFT code, and the DFT code for spin–orbit coupling, in r²SCAN's locally collinear form", "energy_above_hull_meV_per_atom": 63, "band_gap_eV": 0.41, "band_gap_with_spin_orbit_eV": 0.23, "magnetic_order": "antiferromagnetic", "kind_of_order_is_decided_in_this_method": false}, "notes_on_the_results": {"notes": ["HSE06 can hold up moments and open a false gap in a compound of a 4d or 5d metal that is really a metal, as many ruthenates and molybdates are.", "The remaining notes are on the crystal's structure and ground state.", "The magnetic order is undecided, since the states that were compared may fill their orbitals differently.", "In its magnetic order, a distortion strains the crystal by up to 1.2% and shifts atoms by up to 0.02 Å, which is averaged out in the structure that is given.", "By the formula's charges, its Ir has four 5d electrons, and in an octahedron spin–orbit coupling usually leaves such an ion with no moment (J = 0). So the real crystal may well have no moments on Ir, and no order of them. In our tests K₂OsBr₆ and Ba₂YIrO₆ kept their moments even with the coupling, though both are really non-magnetic (Warzanowski et al., doi:10.1103/PhysRevB.108.125120, 2023; and Hammerath et al., arXiv:1707.06027, 2017).", "The two runs' gaps are 0.23 eV with the coupling and 0.42 eV without it. The gap with the coupling is given as it stands, so its difference from the ground state's own gap includes the change of PAW data. The spins' common axis was held where it started, and another may be lower in energy.", "With spin–orbit coupling, Ir's spin density can point many ways within each atom, and r²SCAN has no unique form for that. The run with it takes the locally collinear form, which follows the spin's direction at each point. The gap and Ir's spin can depend strongly on that choice, and on the code. The projected form, which is the DFT code's default and takes only the spin along one axis, tends to give narrower gaps, and the multicollinear form wider ones. None is known to be the most accurate."]}, "run_times": {"this_property": ["HSE06 single point with band energies (18 atoms, 36 k-points, bands at 8 k-points, spin-polarised): 37 s on 16 vCPUs (AMD EPYC)."]}}